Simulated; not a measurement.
{"formula": "Ni8GeSi7", "space_group": "P-1", "property": "orbital make-up of the electronic states", "method": {"name": "r²SCAN, with Löwdin's projections of the states", "program": "our DFT code", "known_error": "In our tests on 61 crystals, our DFT code and VASP agreed within 0.05 eV on a centre and 1 point on a share nine times in ten, but another choice of orbitals often changes a share by 10 to 60% of itself, and typically moves a centre by 0.1 eV, or by 0.3 for an early metal's d and 0.7 for a metal's p."}, "notes": ["Our DFT code projects the states on free atoms' orbitals, made orthogonal by Löwdin's method, and our own script averages over energy, so counts and shares are approximate.", "A shell's centre is the mean energy of the middle 80% of its filled states, over all its element's atoms, and its marks are the means around their 10% and 90% points. Its count includes its share of the bonds, so a formally empty shell has one too.", "Energies are from the Fermi level, and states are counted down to −12 eV, or −17 for Ge 4s, Ge 4p and Si 3p. A shell may have gaps between its marks, so its centre is a mean and needn't be a level. Weight in a distant band can pull a mark far out, and the centre too.", "Densities of states are of both spins, and are converged to about 5%, except beside narrow peaks and in dips. Those at the Fermi level are averaged over about 0.1 eV, so beside a steep edge they take in its tail.", "The rest of the states lies in shells that aren't named, such as most elements' outer s, or in no orbital, as between the atoms. Most metals' empty p shells aren't projected on, so their neighbours' counts and shares take in part of that weight."], "values": {"filled_shells": {"Ni 3d": {"electrons_per_atom": 8.9, "centre_eV": -3.02, "lower_mark_eV": -4.8, "upper_mark_eV": -1.7}, "Ge 4s": {"electrons_per_atom": 1.5, "centre_eV": -9.49, "lower_mark_eV": -12.5, "upper_mark_eV": -3.8}, "Ge 4p": {"electrons_per_atom": 2.9, "centre_eV": -4.67, "lower_mark_eV": -9.3, "upper_mark_eV": -1.4}, "Si 3p": {"electrons_per_atom": 2.9, "centre_eV": -4.7, "lower_mark_eV": -9.3, "upper_mark_eV": -1.5}}, "states_at_the_fermi_level_per_eV_per_atom": 0.26, "mean_states_per_eV_per_atom_in_ranges_from_the_fermi_level": {"−1.5 to 0 eV": 0.33, "−0.3 to 0 eV": 0.25, "0 to 0.3 eV": 0.28, "0 to 1.5 eV": 0.32}, "shares_at_the_fermi_level_percent": {"Ni 3d": 51, "Si 3p": 30, "Ge 4p": 4, "Ge 4s": 1, "the rest": 13}, "states_at_the_fermi_level_per_eV_per_atom_of_its_element": {"Ni 3d": 0.27, "Ge 4s": 0.057, "Ge 4p": 0.19, "Si 3p": 0.18}}, "structure": {"cell": {"a": 7.595, "b": 7.601, "c": 8.454, "alpha": 114.23, "beta": 114.23, "gamma": 94.96}, "sites": [["Ni", "2i", 0.0291, 0.3311, 0.3689], ["Ni", "2i", 0.0925, 0.2785, 0.8823], ["Ni", "2i", 0.164, 0.9787, 0.6308], ["Ni", "2i", 0.2211, 0.9097, 0.1235], ["Ni", "2i", 0.2841, 0.593, 0.8788], ["Ni", "2i", 0.343, 0.5288, 0.375], ["Ni", "2i", 0.4124, 0.2215, 0.1267], ["Ni", "2i", 0.4712, 0.161, 0.625], ["Ge", "2i", 0.0529, 0.6401, 0.3746], ["Si", "2i", 0.1126, 0.1919, 0.1249], ["Si", "2i", 0.1389, 0.0536, 0.3737], ["Si", "2i", 0.1954, 0.611, 0.1238], ["Si", "2i", 0.3077, 0.8912, 0.8758], ["Si", "2i", 0.3594, 0.4432, 0.6238], ["Si", "2i", 0.3886, 0.3074, 0.8754], ["Si", "2i", 0.447, 0.8625, 0.6262]], "relaxed_in": "r²SCAN", "starting_structure": "an ordered model of a disordered alloy, made by putting other elements into a structure from the Materials Project or the Crystallography Open Database and relaxing it with the learned potential PET-OMat"}, "ground_state": {"method": "r²SCAN", "program": "our DFT code", "energy_above_hull_meV_per_atom": 12, "magnetic_order": "none"}, "notes_on_the_results": {"notes": ["Within 1.5 eV of the Fermi level the density of states, per eV and atom and averaged over about 0.1 eV, is highest (0.74) at the lower end of that range. Within 1.5 eV of the Fermi level it is lowest (0.24) at −0.45 eV."]}, "run_times": {"this_property": ["Our DFT code, r²SCAN single point with density of states (32 atoms, 6×6×6 k-mesh, 10×10×10 k-mesh for the density of states): 4.6 min on 16 vCPUs (AMD EPYC)."]}}